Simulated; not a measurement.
{"formula": "K2Ti(IO3)6", "space_group": "R-3", "property": "relaxed structure and formation energy", "method": {"name": "r²SCAN", "program": "our DFT code", "known_error": "On oxides and halides in our tests, it missed measured formation enthalpies by 0.07 eV per atom and volumes by 1% on average. Its competing phases and elements may have used any of our builds. Put on one zero, their energies agreed within 0.13 meV per atom in nine of ten, but about one magnetic run in fifty ended in another state."}, "notes": ["The values with spin–orbit coupling rest on a further run, with no atom moved. All the others leave it out. In our tests on six compounds, our DFT code and VASP differed by 0.01 eV per atom on average in the coupling's effect on the formation energy.", "The hull is built from a list of measured and predicted phases of these elements, in the same method. Most of those were relaxed by a learned potential and then loosely by DFT, which in a few left the potential's cell as it was.", "In our tests the cohesive energies of 22 transition metals missed by 0.4 eV per atom on average, and a compound carries its elements' errors in proportion.", "A label such as O1 counts that element's sites, in the structure's order.", "Our list of phases has no other structure of this formula, so none was compared.", "In a wide-gap oxide of Ti, V, Nb, Ta, Mo or W, the gap in r²SCAN is typically 0 to 15% below the measured edge of absorption, by our tests."], "values": {"formation_energy_eV_per_atom": -0.904, "energy_above_hull_meV_per_atom": 0, "cohesive_energy_eV_per_atom": 3.31, "band_gap_eV": 3.03, "gap_is_direct": false, "least_direct_gap_eV": 3.14, "density_g_per_cm3": 4.66, "volume_Å3_per_atom": 15.51, "magnetic_order": "none", "formation_energy_with_spin_orbit_eV_per_atom": -0.89, "band_gap_with_spin_orbit_eV": 3.01, "least_direct_gap_with_spin_orbit_eV": 3.12, "dimensions_of_bonding": 3, "is_polar": false, "nearest_neighbours_Å": {"I–O": 1.81, "Ti–O": 1.95, "K–O": 2.82}, "neighbours": {"K": "9 O (3 at 2.82, 3 at 2.94 and 3 at 2.97 Å)", "Ti": "6 O at 1.95 Å [TiO₆ octahedron, angles 87 to 93°]", "I": "4 O (2 at 1.81, 1 at 1.88 and 1 at 2.48 Å) [IO₃ trigonal pyramid]", "O1": "1 I at 1.81 Å and 1 K at 2.82 Å", "O2": "2 I at 1.81 and 2.48 Å (126° apart) and 1 K at 2.97 Å", "O3": "1 I at 1.88 Å, 1 Ti at 1.95 Å (I–O–Ti 137°) and 1 K at 2.94 Å"}, "shortest_distances_of_other_pairs_Å": {"K–Ti": 3.69, "K–K": 4.0}, "lowest_mixture_of_other_formulas": [{"formula": "KI3O8", "space_group": "Pnc2", "share_of_atoms": 0.889, "formation_energy_eV_per_atom": -0.562, "structure_is_by_analogy": true}, {"formula": "TiO2", "space_group": "I4_1/amd", "share_of_atoms": 0.111, "formation_energy_eV_per_atom": -3.326, "structure_is_from": "the Materials Project"}], "energy_above_that_mixture_meV_per_atom": -36}, "measured": ["Measured at an unlisted temperature: a = 11.270 Å and c = 11.351 Å (Chang et al., Journal of the American Chemical Society, 2009; COD 4104386). The relaxed volume is 0.6% larger. In the measured cell, the relaxed fractional coordinates put every atom within 0.14 Å of its measured place.", "Measured: density 4.69 g/cm³ (calculated from X-ray cell, X-ray diffraction).", "Measured: volume 15.42 Å³/atom (296 K, diffraction)."], "structure": {"cell": {"a": 11.293, "c": 11.373}, "sites": [["K", "6c", 0, 0, 0.3243], ["Ti", "3a", 0, 0, 0], ["I", "18f", 0.0152, 0.4014, 0.7768], ["O", "18f", 0.0513, 0.5737, 0.3601], ["O", "18f", 0.0688, 0.5448, 0.1186], ["O", "18f", 0.0637, 0.1578, 0.1044]], "relaxed_in": "r²SCAN", "before_relaxation": {"source": "a measured one from the Crystallography Open Database", "space_group": "R-3", "cell": {"a": 11.27, "c": 11.351}, "sites": [["K", "6c", 0, 0, 0.3364], ["Ti", "3a", 0, 0, 0], ["I", "18f", 0.0155, 0.4037, 0.7753], ["O", "18f", 0.054, 0.5725, 0.3604], ["O", "18f", 0.0664, 0.5446, 0.1174], ["O", "18f", 0.0668, 0.1585, 0.1031]]}}, "notes_on_the_results": {"notes": ["DFT reaches this structure both by itself and after a learned potential has taken the relaxation's first steps. No distortion of lower symmetry was looked for, except any that an order of spins or orbitals brings, so the crystal may be unstable against one.", "Through its 6 O, Ti shares corners with 6 I. Through its 4 O, I shares corners with 1 Ti and 2 I (I–O–I 126°). That count leaves out K.", "The formation energy is relative to bcc K, ω-Ti (lower in r²SCAN than its usual form), solid I₂ and O₂ molecules.", "The TiO₂ in the mixture lies 14 meV per atom below its usual form, which is in space group P4_2/mnm (COD 9001681).", "The relaxed crystal is itself among the listed phases, and the Materials Project or the COD lists a sample in its space group.", "No moments survive from a start with parallel spins.", "The band gap is indirect, from Γ to the zone-boundary point k = (0.5, 0.5, 0). The least direct gap lies at a point near k = (0.33, 0.42, 0.17). Here k is in the reciprocal axes of the conventional cell."]}, "run_times": {"relaxation_and_ground_state": ["Our DFT code, r²SCAN single point, 3 runs (27 atoms, 3×3×3 k-mesh): from 15 s to 23 s (spin-polarised) on 4 vCPUs (AMD EPYC), summing to 60 s.", "Our DFT code, r²SCAN single point (27 atoms, 5×5×5 k-mesh): 7 s on 16 vCPUs (AMD EPYC).", "Our DFT code, r²SCAN relaxation, 2 runs (27 atoms, 3×3×3 k-mesh): 9 s (8 steps) and 13 s (5 steps) on 16 vCPUs (AMD EPYC).", "Our DFT code, r²SCAN single point with band energies, 2 runs (27 atoms, 3×3×3 k-mesh): 9 s (bands at 25 k-points) and 11 s (bands at 27 k-points) on 16 vCPUs (AMD EPYC).", "Our DFT code, r²SCAN+SOC single point with band energies (27 atoms, 3×3×3 k-mesh, bands at 11 k-points): 17 s on 16 vCPUs (AMD EPYC).", "Together these used 22 vCPU-minutes."]}}